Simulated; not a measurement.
{"formula": "AgIn5Se8", "space_group": "P-42m", "property": "Bader charges", "method": {"name": "r²SCAN+rVV10, with Bader's analysis of the density", "program": "our DFT code", "known_error": "In our tests on over 100 crystals, our DFT code's and VASP's mean charges of an element differed by 0.01 e in the median, and by about 0.3 e at most, in perchlorates, where our DFT code's match a calculation with all the electrons."}, "notes": ["Sites are numbered by element in the order of the structure's list, and are given only where an element's atoms differ by 0.05 e or more.", "A Bader charge is not an oxidation state: in a salt it's usually smaller, and in an alloy it also counts how the atoms share the space.", "Our own script averages the atoms' charges, and gives any maximum of the density on a bond between two like atoms of a non-metal or metalloid to those atoms.", "The remaining notes are on the crystal's structure and ground state.", "A real form can lie above another if it is made at high pressure or temperature. DFT can also misrank two forms, as r²SCAN puts rutile above anatase, and hcp Co above bcc.", "r²SCAN+rVV10 puts Cu's and Ag's filled d levels too high, so such a compound's gap is typically 0.6 to 1.1 eV too narrow, and can close."], "values": {"mean_charges_e": {"Ag": 0.28, "In": 1.11, "Se": -0.73}, "charges_of_unlike_sites_e": {"Se1": -0.77, "Se2": -0.7}, "mean_basin_volumes_Å3": {"Ag": 23.6, "In": 21.1, "Se": 33.3}}, "structure": {"cell": {"a": 5.798, "c": 11.763}, "sites": [["Ag", "1a", 0, 0, 0], ["In", "1b", 0.5, 0.5, 0.5], ["In", "4m", 0, 0.5, 0.2453], ["Se", "4n", 0.225, 0.225, 0.3883], ["Se", "4n", 0.2754, 0.2754, 0.8836]], "relaxed_in": "r²SCAN+rVV10", "starting_structure": "a measured one from the Crystallography Open Database"}, "ground_state": {"method": "r²SCAN+rVV10", "program": "our DFT code", "energy_above_hull_meV_per_atom": 6, "magnetic_order": "none"}, "notes_on_the_results": {"notes": ["The remaining notes are on the crystal's structure and ground state.", "The crystal lies 6 meV per atom above another structure of this formula, one built by analogy with a form of AgIn₅S₈, in space group F-43m."]}, "run_times": {"this_property": ["Our DFT code, r²SCAN+rVV10 single point with Bader charges (14 atoms, 100 k-points): 48 s on 4 vCPUs (Intel Xeon)."]}}